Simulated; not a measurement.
{"material": "amorphous Sn₅₁Zn₄₉ oxide", "family": "amorphous oxide semiconductors", "design": {"base": "Zn", "second": "Sn", "second_percent": 51, "third": null, "third_percent": 0, "fourth": null, "fourth_percent": 0}, "nominal_atomic_percent": {"O": 60.16, "Sn": 20.32, "Zn": 19.52}, "method": "One cell of this glass, which learned potentials quenched from the melt and DFT then relaxed. One cell's values scatter about the glass's. Springs kept the hot anions from pairing. So fast a quench leaves more disorder than a real glass has, and the composition may really crystallise or unmix. VASP then calculated the cells in r²SCAN+rVV10 at one k-point, without spin. A cell counts as relaxed if no force is over 0.15 eV/Å. A learned potential proposes how the ions follow a strain or a field, and directions in which it slides are pinned. That can leave one cell's modulus a fifth too high. The moduli are Voigt's averages, an upper bound. Neighbours are counted within 1.32 times the cation's usual distance to its three nearest anions, and their means are over the cations. The mean bond length averages each kind of bond's median. The formation energy is from the elements' crystals and molecules, whose runs had their own cutoff and k-meshes, with no correction. The electrons' responses are plain r²SCAN's. ε∞ is from our DFT code, by perturbation theory on a 3×3×3 mesh, with the cells as VASP had relaxed them. The ions' part of κ is VASP's, with Born charges from a finite field at one k-point. The spectrum is VASP's, of independent electrons on a 3×3×3 mesh, with the empty bands raised by HSE06's shift. Tauc's line is fitted where α is 30,000 to 200,000 per cm, and no gap is given where it ends well below the cells' lowest transitions. The index is at 633 nm, from our DFT code's ε∞, with that spectrum's dispersion.", "check_against_measurements": {"summary": "Against measurements on dense films and bulk glasses of oxides and oxynitrides, this method's mean error, and its root-mean-square error in a change, were: density 1% low and 5% (45 cases); Young's modulus 18% low and 21% (29 cases); index 1% high and 3% (34 cases); dielectric constant κ 3% low and 37% (76 cases); Tauc gap 13% low and 23% (31 cases, and 1 with no value). Over amorphous materials of all sorts, they were 1% high and 2% for 50 bond lengths, and 1% high and 13% for 53 coordination numbers. No formation energy or thermal conductivity was compared. Those cases had ε∞ from VASP's finite field at one k-point, so the index and κ with our DFT code's ε∞ haven't been compared with measurements.", "properties": {"density": {"bar": "met", "least_change_taken_as_resolved": "12%"}, "Young's modulus": {"bar": "missed, with an error in a change of 21% (23% among films), against a bar of 11% and 64% for predicting no change", "least_change_taken_as_resolved": "26%"}, "refractive index": {"bar": "missed, with an error in a change of 4.1% among films, against a bar of 3.5% and 19% for predicting no change", "least_change_taken_as_resolved": "7%"}, "dielectric constant κ": {"bar": "missed, with an error in a change of 37% (45% among films), against a bar of 15% and 90% for predicting no change", "least_change_taken_as_resolved": "57%"}, "mean bond length": {"bar": "missed, with an error in a change of 2.7% among films, against a bar of 2% and 22% for predicting no change", "least_change_taken_as_resolved": "4%"}, "mean coordination number": {"bar": "missed, with an error in a change of 13% (15% among films), against a bar of 10% and 69% for predicting no change", "least_change_taken_as_resolved": "17%"}}}, "atoms_in_the_cell": {"O": 59, "Sn": 20, "Zn": 19}, "density_g_per_cm3": 6.235, "youngs_modulus_gpa": 118.713, "mean_coordination": 5.103, "mean_bond_length_angstrom": 2.037, "formation_energy_ev_per_atom": -1.698, "static_dielectric_constant": 13.804, "refractive_index": 2.136, "bulk_modulus_gpa": 117.873, "shear_modulus_gpa": 44.557, "electronic_dielectric_constant": 4.302, "hse06_gap_between_levels_at_gamma_ev": 2.279, "failures": [], "structure_from_the_learned_potential": {"cubic_cell_side_angstrom": 10.684, "positions_angstrom": {"O": [[2.934, 1.183, 1.527], [2.985, 9.06, 1.14], [4.009, 9.443, 8.882], [4.289, 7.42, 3.276], [4.234, 3.613, 1.777], [9.619, 8.329, 10.633], [1.541, 3.536, 0.712], [5.551, 8.82, 0.498], [0.767, 3.881, 7.186], [7.071, 8.681, 4.574], [6.265, 5.605, 1.837], [4.146, 0.13, 6.201], [2.761, 6.041, 6.798], [10.405, 7.004, 7.996], [6.171, 3.635, 10.089], [2.051, 7.291, 9.538], [0.852, 2.052, 9.071], [0.667, 6.379, 1.174], [3.652, 2.951, 6.323], [7.206, 10.294, 6.54], [1.475, 9.395, 7.552], [7.114, 8.879, 8.657], [9.418, 10.42, 2.588], [0.172, 1.506, 1.574], [4.875, 7.804, 6.481], [6.692, 2.259, 6.338], [8.135, 10.669, 10.478], [7.481, 4.236, 4.664], [7.903, 6.452, 10.15], [5.625, 4.695, 7.223], [9.343, 1.519, 7.444], [7.318, 2.557, 2.056], [7.626, 8.52, 1.993], [4.528, 10.026, 3.3], [4.966, 2.009, 4.278], [2.377, 5.655, 3.546], [9.221, 6.965, 3.702], [8.498, 4.193, 7.699], [4.774, 5.133, 4.409], [3.442, 6.109, 0.732], [9.519, 4.819, 2.153], [10.559, 4.899, 9.746], [1.817, 2.651, 4.024], [1.607, 1.343, 6.517], [5.089, 6.668, 9.4], [3.033, 4.349, 9.161], [3.378, 1.706, 9.385], [0.806, 10.195, 10.305], [1.907, 0.076, 3.962], [5.436, 1.181, 0.586], [0.02, 5.451, 5.077], [10.027, 10.223, 5.047], [9.705, 9.695, 8.097], [2.655, 8.4, 5.219], [6.579, 1.369, 8.87], [0.848, 8.262, 3.188], [7.908, 6.742, 6.627], [9.911, 2.362, 4.571], [9.041, 2.693, 10.322]], "Sn": [[6.814, 8.323, 6.602], [9.987, 3.277, 8.62], [8.009, 0.056, 8.346], [5.584, 3.713, 5.515], [3.384, 9.147, 6.984], [3.875, 7.934, 10.38], [2.399, 2.809, 7.896], [4.351, 5.538, 2.404], [7.267, 1.94, 0.155], [0.397, 8.493, 9.161], [0.101, 0.074, 6.811], [3.08, 1.412, 5.021], [7.503, 8.469, 10.656], [0.415, 6.288, 3.171], [0.077, 0.891, 3.54], [2.704, 9.002, 3.179], [8.852, 8.869, 3.645], [1.659, 1.269, 0.061], [3.525, 6.586, 5.076], [1.74, 5.38, 10.477]], "Zn": [[6.708, 3.404, 8.181], [4.381, 10.472, 1.403], [5.456, 2.188, 2.421], [8.448, 2.682, 5.714], [10.207, 3.337, 1.165], [8.665, 6.155, 8.312], [5.932, 0.618, 5.543], [0.828, 5.937, 6.915], [0.602, 3.621, 5.173], [7.657, 4.432, 2.669], [4.891, 0.42, 9.359], [4.284, 3.173, 10.484], [6.218, 5.54, 10.553], [2.47, 2.977, 2.302], [9.88, 10.219, 0.729], [5.889, 8.592, 2.914], [9.526, 6.103, 0.509], [8.648, 5.758, 5.158], [4.204, 5.652, 8.066]]}}, "structure_relaxed_by_dft": {"cubic_cell_side_angstrom": 10.669, "positions_angstrom": {"O": [[2.939, 1.186, 1.521], [2.963, 9.048, 1.141], [4.001, 9.418, 8.868], [4.274, 7.409, 3.271], [4.236, 3.614, 1.773], [9.602, 8.322, 10.623], [1.544, 3.531, 0.708], [5.535, 8.805, 0.51], [0.773, 3.879, 7.178], [7.07, 8.646, 4.573], [6.262, 5.609, 1.839], [4.14, 0.112, 6.189], [2.75, 6.033, 6.791], [10.39, 7.005, 7.983], [6.164, 3.63, 10.076], [2.048, 7.28, 9.516], [0.853, 2.044, 9.056], [0.671, 6.382, 1.165], [3.652, 2.943, 6.308], [7.209, 10.277, 6.524], [1.469, 9.387, 7.547], [7.095, 8.872, 8.647], [9.381, 10.424, 2.594], [0.176, 1.492, 1.566], [4.864, 7.783, 6.462], [6.686, 2.257, 6.336], [8.124, 10.656, 10.466], [7.463, 4.237, 4.653], [7.887, 6.447, 10.136], [5.616, 4.696, 7.208], [9.334, 1.522, 7.43], [7.321, 2.557, 2.053], [7.618, 8.512, 1.994], [4.513, 10.015, 3.303], [4.962, 2.0, 4.267], [2.36, 5.643, 3.543], [9.198, 6.945, 3.688], [8.495, 4.186, 7.668], [4.758, 5.117, 4.403], [3.438, 6.103, 0.733], [9.518, 4.809, 2.15], [10.54, 4.894, 9.728], [1.815, 2.648, 4.024], [1.616, 1.332, 6.509], [5.089, 6.668, 9.388], [3.032, 4.342, 9.148], [3.384, 1.698, 9.355], [0.81, 10.18, 10.289], [1.901, 0.075, 3.946], [5.432, 1.177, 0.587], [0.016, 5.448, 5.074], [10.023, 10.193, 5.042], [9.686, 9.678, 8.083], [2.631, 8.378, 5.208], [6.571, 1.369, 8.853], [0.822, 8.25, 3.182], [7.898, 6.732, 6.633], [9.897, 2.358, 4.572], [9.028, 2.692, 10.302]], "Sn": [[6.8, 8.308, 6.599], [9.978, 3.271, 8.604], [8.001, 0.06, 8.332], [5.574, 3.702, 5.507], [3.369, 9.12, 6.972], [3.864, 7.922, 10.372], [2.403, 2.806, 7.881], [4.349, 5.532, 2.404], [7.257, 1.937, 0.153], [0.394, 8.486, 9.155], [0.099, 0.074, 6.801], [3.083, 1.401, 5.007], [7.488, 8.464, 10.644], [0.4, 6.268, 3.159], [0.076, 0.895, 3.538], [2.689, 8.986, 3.175], [8.847, 8.852, 3.638], [1.664, 1.266, 0.057], [3.512, 6.569, 5.067], [1.739, 5.375, 10.457]], "Zn": [[6.702, 3.41, 8.169], [4.385, 10.449, 1.396], [5.452, 2.173, 2.413], [8.444, 2.701, 5.725], [10.195, 3.324, 1.161], [8.661, 6.144, 8.312], [5.93, 0.617, 5.537], [0.819, 5.94, 6.898], [0.608, 3.621, 5.173], [7.649, 4.436, 2.664], [4.889, 0.413, 9.323], [4.274, 3.176, 10.465], [6.205, 5.531, 10.54], [2.475, 2.978, 2.306], [9.869, 10.214, 0.737], [5.881, 8.577, 2.926], [9.511, 6.098, 0.503], [8.627, 5.755, 5.16], [4.202, 5.651, 8.056]]}}, "run_times": ["r²SCAN response to a field in our DFT code, 4 runs (98 to 100 atoms): 26 to 33 s each on one H100."]}